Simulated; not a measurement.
{"material": "TiB on ZnTe(001)", "family": "metallic compounds on III–V and II–VI semiconductors", "design": {"semiconductor": "ZnTe", "face": "(001)", "contact": "TiB"}, "name": "TiB on ZnTe(001)", "semiconductor": "ZnTe", "semiconductor_face": "(001)", "contact": "TiB", "contact_structure": "relaxed from COD 9008946", "contact_space_group": "Pnma", "spin": "none, so any magnetic order is left out", "terminating_element": null, "segregated_element": null, "method": "Periodic cells of alternating semiconductor and contact, each with two interfaces and its own orientation of the contact, which takes the strain. The learned potential PET-MAD chose each cell's endings and arrangement. Our DFT code then relaxed all but the semiconductor's middle in r²SCAN (PAW, 480 eV). A barrier joins r²SCAN's Fermi level to the bulk's HSE06 band edges through the electrostatic potential in that middle, with spin–orbit coupling in the valence edge. It and the interface energy are means of the cell's two interfaces. The interface energy is against the bulk semiconductor and the strained contact, whose strain energy is the learned potential's, at the chemical potentials given, which are in the middle of any range that is left free, and against the pure element for any added atoms. That with no reservoir has each cell at the potentials that favour it least, of those that the two crystals allow. A relaxation has settled once its forces are under 0.12 eV/Å and the next step promises under 0.03 eV, or once they are under 0.35 eV/Å and two steps have gained under 0.03 eV.", "check_against_measurements": {"summary": "This method failed its comparison with measurements on such contacts. Against 47 published barriers of cleanly laid contacts on III–V crystals, nearly all pure metals and two on an antimony-covered face, it was 0.30 eV off (root mean square), and 0.19 eV too low on average. The difference between two contacts on one crystal was 0.22 eV off, which is worse than the 0.17 eV of predicting none, though the difference between two semiconductors under one metal did beat that. These compounds, the ordered alloys and interface energies are unchecked. So these values are this method's, and aren't known to be a real contact's.", "properties": {}}, "notes": ["every interface is clean and at 0 K; the search lets the outer 3 to 4 Å of each crystal mix, which for a reactive metal can take up most or all of the contact, as that may be only 11 Å thick", "the search is short and can miss the lowest arrangement, and the barriers have no image lowering or band bending", "the k-mesh is shifted to leave out the zone's centre, so states at a band's very edge aren't sampled; a negative barrier means that the Fermi level lies in the band, and its size is rough", "VASP supplied the band edges' small steps from the k-mesh to the true extrema, and the spin–orbit shift", "the comparison with measurements above has no II–VI crystal; in a separate one, electron barriers on ZnS, ZnTe and CdTe were nearly 0.4 eV too low"], "caution": "Some of these results are doubtful; see the notes after them.", "electron_barrier_eV": 1.64, "hole_barrier_eV": 0.32, "hse06_band_gap_eV": 1.96, "interface_energy_J_per_m2": 1.29, "interface_energy_with_no_reservoir_J_per_m2": 2.59, "values_are": "means over the cells", "cells_without_a_result": 0, "barrier_standard_error_eV": 0.22, "barrier_standard_error_is": "from these cells' scatter", "chemical_potentials_against_the_elements_eV": {"Zn": -0.57, "Te": -0.57, "Ti": -0.9, "B": -0.9}, "cells": [{"contact_face": "(100)", "contact_strains_percent": [0.6, 0.3], "area_angstrom2": 56.1, "formula": "B32Te29Ti40Zn23", "electron_barrier_eV": 1.42, "hole_barrier_eV": 0.54, "interface_energy_J_per_m2": 1.33, "rough_electron_barriers_at_the_semiconductors_upper_and_lower_faces_from_the_field_in_its_middle_eV": [1.65, 1.2], "k_mesh": [6, 4, 1], "largest_force_eV_per_angstrom": 0.098, "relaxation_settled": true, "thickest_mixed_layer_angstrom": 0.0, "contact_atoms": 72, "contact_atoms_over_3.6_angstrom_from_the_semiconductors": 56, "structure_from_the_learned_potential": {"lattice_angstrom": [[4.324, 4.324, 0.0], [-8.647, 4.324, 0.0], [0.699, 1.036, 41.426]], "species": ["Ti", "Ti", "Ti", "Ti", "B", "B", "B", "B", "B", "B", "B", "B", "Ti", "Ti", "Ti", "Ti", "Ti", "Ti", "Ti", "Ti", "Te", "Te", "Te", "Zn", "Te", "Zn", "Zn", "Te", "Te", "Te", "Zn", "Zn", "Zn", "Te", "Te", "Te", "Zn", "Zn", "Zn", "Te", "Te", "Te", "Zn", "Zn", "Zn", "Te", "Te", "Te", "Zn", "Zn", "Zn", "Te", "Te", "Te", "Zn", "Zn", "Zn", "Te", "Te", "Te", "Zn", "Zn", "Zn", "Te", "Te", "Te", "Zn", "Zn", "Te", "Te", "Te", "Te", "Ti", "Ti", "Ti", "Ti", "Ti", "Ti", "Ti", "Ti", "B", "B", "B", "B", "B", "B", "B", "B", "Ti", "Ti", "Ti", "Ti", "Ti", "Ti", "Ti", "Ti", "B", "B", "B", "B", "B", "B", "B", "B", "Ti", "Ti", "Ti", "Ti", "Ti", "Ti", "Ti", "Ti", "B", "B", "B", "B", "B", "B", "B", "B", "Ti", "Ti", "Ti", "Ti"], "cartesian_positions_angstrom": [[-0.205, 4.858, -18.021], [-2.363, 2.699, -18.02], [-3.459, 8.093, -18.015], [-5.601, 5.948, -18.014], [-0.816, 1.146, -17.116], [1.349, 3.314, -17.114], [-4.064, 4.398, -17.095], [-1.913, 6.555, -17.091], [1.771, 5.048, -16.754], [-0.386, 2.886, -16.745], [-5.798, 3.96, -16.732], [-3.636, 6.123, -16.706], [1.188, 1.311, -15.993], [-4.241, 2.403, -15.942], [-2.068, 4.561, -15.92], [3.319, 3.494, -15.871], [-1.538, 1.857, -15.053], [0.667, 4.027, -15.03], [-4.851, 5.132, -15.019], [-2.666, 7.348, -15.017], [-3.145, 3.454, -13.556], [-0.959, 5.622, -13.537], [0.62, 1.824, -13.339], [2.456, 4.557, -12.939], [-4.397, 6.781, -12.841], [-2.371, 6.347, -11.136], [2.111, 2.103, -11.096], [2.116, 4.463, -10.085], [-2.169, 4.105, -9.959], [-6.416, 4.231, -9.804], [-0.051, 4.363, -8.46], [4.244, 4.342, -8.442], [-4.181, 4.317, -8.312], [-4.334, 6.518, -6.884], [0.004, 2.18, -6.917], [0.006, 6.462, -6.856], [-2.162, 2.162, -5.35], [-2.162, 6.486, -5.35], [2.162, 2.162, -5.35], [-2.162, 4.324, -3.822], [-6.486, 4.324, -3.822], [2.162, 4.324, -3.822], [0.0, 0.0, -2.293], [0.0, 4.324, -2.293], [-4.324, 4.324, -2.293], [0.0, 2.162, -0.764], [0.0, 6.486, -0.764], [-4.324, 6.486, -0.764], [-2.162, 6.486, 0.764], [2.162, 2.162, 0.764], [-2.162, 2.162, 0.764], [-6.486, 4.324, 2.293], [2.162, 4.324, 2.293], [-2.162, 4.324, 2.293], [0.0, 4.324, 3.822], [-4.324, 4.324, 3.822], [0.0, 0.0, 3.822], [0.0, 6.486, 5.35], [-4.324, 6.486, 5.35], [0.0, 2.162, 5.35], [2.167, 2.043, 6.829], [-2.161, 2.292, 6.9], [-2.175, 6.456, 6.928], [-6.343, 4.314, 8.427], [2.193, 4.28, 8.299], [-2.354, 4.354, 8.54], [-0.053, 4.298, 9.598], [0.077, 0.227, 9.641], [-0.042, 2.228, 11.475], [0.811, 5.71, 11.757], [-2.987, 7.208, 11.942], [-5.152, 5.073, 11.946], [-0.383, 0.252, 13.422], [1.839, 2.438, 13.431], [-1.368, 5.568, 13.447], [-3.528, 3.465, 13.458], [-6.234, 3.973, 14.335], [-0.847, 2.903, 14.342], [-4.076, 6.144, 14.357], [1.333, 5.041, 14.408], [0.853, 1.214, 15.121], [3.016, 3.38, 15.144], [-4.563, 2.302, 15.155], [-2.396, 4.463, 15.16], [-3.902, 8.139, 15.503], [-6.069, 5.966, 15.507], [-2.827, 2.725, 15.525], [-0.664, 4.888, 15.528], [1.029, 3.183, 16.43], [-1.118, 1.039, 16.432], [-4.374, 4.273, 16.434], [-2.208, 6.439, 16.437], [-1.664, 3.729, 17.318], [-4.908, 6.975, 17.304], [0.499, 5.891, 17.319], [-7.069, 4.813, 17.307], [-3.37, 5.436, 18.223], [2.038, 4.352, 18.224], [-5.532, 3.274, 18.222], [-0.123, 2.189, 18.222], [0.313, 3.914, 18.576], [-2.934, 7.161, 18.576], [-1.849, 1.752, 18.576], [-5.095, 4.999, 18.576], [-1.393, 5.62, 19.479], [-0.31, 0.211, 19.477], [-3.555, 3.457, 19.48], [1.853, 2.375, 19.476], [-0.852, 2.916, 20.364], [-4.094, 6.157, 20.366], [1.309, 5.079, 20.365], [-6.255, 3.996, 20.366], [-2.394, 4.458, 21.265], [3.015, 3.373, 21.263], [-4.556, 2.298, 21.266], [0.854, 1.212, 21.262], [-0.668, 4.895, 21.618], [-3.907, 8.134, 21.621], [-2.829, 2.733, 21.618], [-6.069, 5.972, 21.618], [-2.207, 6.432, 22.536], [-1.121, 1.026, 22.521], [-4.369, 4.27, 22.538], [1.042, 3.187, 22.522]]}, "structure_relaxed_in_r2scan": {"lattice_angstrom": [[4.324, 4.324, 0.0], [-8.647, 4.324, 0.0], [0.711, 1.025, 41.473]], "species": ["Ti", "Ti", "Ti", "Ti", "B", "B", "B", "B", "B", "B", "B", "B", "Ti", "Ti", "Ti", "Ti", "Ti", "Ti", "Ti", "Ti", "Te", "Te", "Te", "Zn", "Te", "Zn", "Zn", "Te", "Te", "Te", "Zn", "Zn", "Zn", "Te", "Te", "Te", "Zn", "Zn", "Zn", "Te", "Te", "Te", "Zn", "Zn", "Zn", "Te", "Te", "Te", "Zn", "Zn", "Zn", "Te", "Te", "Te", "Zn", "Zn", "Zn", "Te", "Te", "Te", "Zn", "Zn", "Zn", "Te", "Te", "Te", "Zn", "Zn", "Te", "Te", "Te", "Te", "Ti", "Ti", "Ti", "Ti", "Ti", "Ti", "Ti", "Ti", "B", "B", "B", "B", "B", "B", "B", "B", "Ti", "Ti", "Ti", "Ti", "Ti", "Ti", "Ti", "Ti", "B", "B", "B", "B", "B", "B", "B", "B", "Ti", "Ti", "Ti", "Ti", "Ti", "Ti", "Ti", "Ti", "B", "B", "B", "B", "B", "B", "B", "B", "Ti", "Ti", "Ti", "Ti"], "cartesian_positions_angstrom": [[-0.232, 4.879, -18.044], [-2.386, 2.721, -18.045], [-3.464, 8.104, -18.058], [-5.614, 5.953, -18.057], [-0.838, 1.159, -17.171], [1.331, 3.332, -17.168], [-4.085, 4.417, -17.112], [-1.934, 6.577, -17.108], [1.766, 5.05, -16.774], [-0.395, 2.891, -16.77], [-5.813, 3.976, -16.759], [-3.652, 6.141, -16.725], [1.177, 1.322, -16.04], [-4.264, 2.42, -15.947], [-2.074, 4.57, -15.923], [3.308, 3.498, -15.919], [-1.52, 1.824, -15.056], [0.69, 4.008, -15.037], [-4.869, 5.154, -15.004], [-2.688, 7.376, -15.008], [-3.144, 3.456, -13.63], [-0.958, 5.622, -13.596], [0.652, 1.762, -13.331], [2.485, 4.506, -12.939], [-4.375, 6.756, -12.754], [-2.373, 6.346, -11.083], [2.121, 2.104, -11.072], [2.107, 4.466, -10.056], [-2.147, 4.081, -9.953], [-6.408, 4.235, -9.772], [-0.043, 4.356, -8.439], [4.233, 4.337, -8.429], [-4.154, 4.318, -8.305], [-4.33, 6.512, -6.876], [0.004, 2.176, -6.901], [0.008, 6.462, -6.849], [-2.162, 2.162, -5.35], [-2.162, 6.486, -5.35], [2.162, 2.162, -5.35], [-2.162, 4.324, -3.822], [-6.486, 4.324, -3.822], [2.162, 4.324, -3.822], [0.0, 0.0, -2.293], [0.0, 4.324, -2.293], [-4.324, 4.324, -2.293], [0.0, 2.162, -0.764], [0.0, 6.486, -0.764], [-4.324, 6.486, -0.764], [-2.162, 6.486, 0.764], [2.162, 2.162, 0.764], [-2.162, 2.162, 0.764], [-6.486, 4.324, 2.293], [2.162, 4.324, 2.293], [-2.162, 4.324, 2.293], [0.0, 4.324, 3.822], [-4.324, 4.324, 3.822], [0.0, 0.0, 3.822], [0.0, 6.486, 5.35], [-4.324, 6.486, 5.35], [0.0, 2.162, 5.35], [2.167, 2.025, 6.827], [-2.16, 2.3, 6.886], [-2.175, 6.453, 6.924], [-6.337, 4.309, 8.439], [2.188, 4.28, 8.278], [-2.361, 4.351, 8.519], [-0.059, 4.303, 9.579], [0.059, 0.262, 9.609], [-0.058, 2.252, 11.458], [0.84, 5.698, 11.723], [-2.994, 7.189, 11.967], [-5.151, 5.042, 11.986], [-0.391, 0.249, 13.4], [1.836, 2.43, 13.4], [-1.348, 5.551, 13.432], [-3.481, 3.44, 13.446], [-6.24, 3.969, 14.308], [-0.842, 2.906, 14.335], [-4.078, 6.147, 14.338], [1.336, 5.042, 14.418], [0.848, 1.214, 15.124], [3.011, 3.381, 15.148], [-4.554, 2.299, 15.161], [-2.388, 4.461, 15.164], [-3.915, 8.146, 15.504], [-6.075, 5.971, 15.508], [-2.828, 2.734, 15.554], [-0.671, 4.892, 15.551], [1.028, 3.185, 16.443], [-1.117, 1.036, 16.443], [-4.382, 4.283, 16.437], [-2.216, 6.447, 16.437], [-1.675, 3.745, 17.339], [-4.908, 6.974, 17.316], [0.492, 5.897, 17.332], [-7.074, 4.813, 17.314], [-3.368, 5.436, 18.224], [2.037, 4.355, 18.226], [-5.534, 3.277, 18.224], [-0.13, 2.198, 18.227], [0.314, 3.917, 18.586], [-2.932, 7.16, 18.585], [-1.849, 1.752, 18.587], [-5.092, 4.998, 18.586], [-1.387, 5.613, 19.493], [-0.299, 0.207, 19.481], [-3.546, 3.453, 19.492], [1.86, 2.368, 19.484], [-0.843, 2.911, 20.376], [-4.081, 6.15, 20.376], [1.319, 5.073, 20.376], [-6.244, 3.987, 20.375], [-2.392, 4.458, 21.28], [3.014, 3.374, 21.268], [-4.554, 2.296, 21.28], [0.856, 1.213, 21.269], [-0.669, 4.898, 21.64], [-3.912, 8.141, 21.632], [-2.83, 2.734, 21.641], [-6.072, 5.976, 21.632], [-2.213, 6.439, 22.545], [-1.132, 1.037, 22.525], [-4.372, 4.274, 22.548], [1.033, 3.197, 22.528]]}}, {"contact_face": "(001)", "contact_strains_percent": [0.3, 0.2], "area_angstrom2": 37.4, "formula": "B21Te18Ti24Zn14", "electron_barrier_eV": 1.86, "hole_barrier_eV": 0.1, "interface_energy_J_per_m2": 1.26, "k_mesh": [4, 4, 1], "largest_force_eV_per_angstrom": 0.048, "relaxation_settled": true, "thickest_mixed_layer_angstrom": 0.0, "contact_atoms": 45, "contact_atoms_over_3.6_angstrom_from_the_semiconductors": 32, "structure_from_the_learned_potential": {"lattice_angstrom": [[4.324, 4.324, 0.0], [-4.324, 4.324, 0.0], [-0.158, 2.067, 39.167]], "species": ["Ti", "Ti", "B", "B", "B", "B", "Ti", "Ti", "B", "Ti", "Ti", "Te", "Te", "Zn", "Te", "Te", "Zn", "Zn", "Te", "Te", "Zn", "Zn", "Te", "Te", "Zn", "Zn", "Te", "Te", "Zn", "Zn", "Te", "Te", "Zn", "Zn", "Te", "Te", "Zn", "Zn", "Te", "Te", "Zn", "Te", "Te", "Ti", "Ti", "Ti", "Ti", "B", "B", "B", "B", "Ti", "Ti", "Ti", "Ti", "B", "B", "B", "B", "Ti", "Ti", "Ti", "Ti", "B", "B", "B", "B", "Ti", "Ti", "Ti", "Ti", "B", "B", "B", "B", "Ti", "Ti"], "cartesian_positions_angstrom": [[1.851, 4.588, -16.389], [-0.31, 2.423, -16.362], [-0.516, 4.774, -16.248], [-2.657, 2.631, -16.244], [0.348, 6.094, -15.501], [-1.799, 3.912, -15.361], [-1.967, 6.289, -15.094], [0.15, 8.403, -15.07], [2.328, 4.11, -14.31], [0.14, 4.229, -14.087], [2.202, 6.289, -14.061], [0.408, 1.721, -13.028], [-0.226, 6.616, -12.766], [-2.023, 6.493, -10.594], [2.144, 4.581, -9.967], [-2.14, 4.078, -9.963], [-0.002, 0.009, -8.438], [0.009, 4.32, -8.4], [0.013, 2.155, -6.865], [-0.012, 6.497, -6.871], [2.162, 6.486, -5.35], [2.162, 2.162, -5.35], [-2.162, 4.324, -3.822], [2.162, 4.324, -3.822], [4.324, 4.324, -2.293], [0.0, 4.324, -2.293], [0.0, 2.162, -0.764], [0.0, 6.486, -0.764], [2.162, 6.486, 0.764], [2.162, 2.162, 0.764], [-2.162, 4.324, 2.293], [2.162, 4.324, 2.293], [4.324, 4.324, 3.822], [0.0, 4.324, 3.822], [0.0, 2.162, 5.35], [0.0, 6.486, 5.35], [2.174, 6.478, 6.905], [2.152, 2.166, 6.897], [-2.414, 4.323, 8.439], [2.406, 4.308, 8.466], [-0.004, 4.63, 9.004], [-0.036, 6.182, 11.251], [-0.672, 2.53, 11.706], [3.97, 4.3, 12.561], [1.876, 2.213, 12.578], [1.608, 6.696, 13.62], [-0.511, 4.576, 13.631], [-2.842, 4.701, 13.851], [-0.71, 6.9, 14.0], [0.18, 8.198, 14.758], [-2.009, 6.008, 14.759], [-0.046, 1.906, 14.755], [2.117, 4.07, 14.8], [0.004, 6.181, 15.984], [-2.161, 4.024, 15.966], [2.332, 6.018, 16.079], [0.17, 3.855, 16.078], [1.513, 4.672, 16.987], [-0.648, 2.509, 16.973], [3.853, 4.497, 17.097], [1.687, 2.333, 17.099], [1.693, 6.657, 18.255], [-0.472, 4.492, 18.254], [-0.654, 6.84, 18.358], [-2.816, 4.679, 18.357], [0.168, 8.18, 19.268], [-1.992, 6.016, 19.267], [2.145, 4.035, 19.373], [-0.012, 1.876, 19.376], [-0.027, 6.202, 20.53], [-2.18, 4.049, 20.53], [2.329, 6.019, 20.626], [0.166, 3.858, 20.643], [1.504, 4.683, 21.541], [-0.66, 2.52, 21.539], [3.832, 4.514, 21.653], [1.667, 2.355, 21.693]]}, "structure_relaxed_in_r2scan": {"lattice_angstrom": [[4.324, 4.324, 0.0], [-4.324, 4.324, 0.0], [-0.184, 2.115, 39.161]], "species": ["Ti", "Ti", "B", "B", "B", "B", "Ti", "Ti", "B", "Ti", "Ti", "Te", "Te", "Zn", "Te", "Te", "Zn", "Zn", "Te", "Te", "Zn", "Zn", "Te", "Te", "Zn", "Zn", "Te", "Te", "Zn", "Zn", "Te", "Te", "Zn", "Zn", "Te", "Te", "Zn", "Zn", "Te", "Te", "Zn", "Te", "Te", "Ti", "Ti", "Ti", "Ti", "B", "B", "B", "B", "Ti", "Ti", "Ti", "Ti", "B", "B", "B", "B", "Ti", "Ti", "Ti", "Ti", "B", "B", "B", "B", "Ti", "Ti", "Ti", "Ti", "B", "B", "B", "B", "Ti", "Ti"], "cartesian_positions_angstrom": [[1.881, 4.544, -16.396], [-0.276, 2.376, -16.337], [-0.481, 4.722, -16.278], [-2.622, 2.582, -16.275], [0.391, 6.036, -15.522], [-1.779, 3.874, -15.372], [-1.936, 6.237, -15.123], [0.186, 8.362, -15.115], [2.338, 4.081, -14.306], [0.124, 4.253, -14.069], [2.165, 6.29, -14.046], [0.38, 1.728, -13.121], [-0.259, 6.661, -12.77], [-2.031, 6.532, -10.53], [2.112, 4.616, -9.956], [-2.153, 4.112, -9.972], [-0.012, 0.028, -8.43], [-0.012, 4.338, -8.377], [0.01, 2.169, -6.867], [-0.016, 6.515, -6.87], [2.162, 6.486, -5.35], [2.162, 2.162, -5.35], [-2.162, 4.324, -3.822], [2.162, 4.324, -3.822], [4.324, 4.324, -2.293], [0.0, 4.324, -2.293], [0.0, 2.162, -0.764], [0.0, 6.486, -0.764], [2.162, 6.486, 0.764], [2.162, 2.162, 0.764], [-2.162, 4.324, 2.293], [2.162, 4.324, 2.293], [4.324, 4.324, 3.822], [0.0, 4.324, 3.822], [0.0, 2.162, 5.35], [0.0, 6.486, 5.35], [2.174, 6.485, 6.897], [2.15, 2.158, 6.88], [-2.419, 4.323, 8.448], [2.404, 4.296, 8.458], [-0.005, 4.595, 8.977], [-0.02, 6.198, 11.258], [-0.659, 2.531, 11.704], [3.962, 4.309, 12.549], [1.881, 2.225, 12.559], [1.604, 6.679, 13.615], [-0.484, 4.59, 13.62], [-2.823, 4.69, 13.84], [-0.695, 6.893, 13.987], [0.183, 8.196, 14.745], [-2.001, 6.011, 14.749], [-0.04, 1.911, 14.741], [2.139, 4.055, 14.817], [-0.004, 6.195, 15.984], [-2.16, 4.032, 15.953], [2.338, 6.021, 16.071], [0.174, 3.854, 16.073], [1.51, 4.682, 16.993], [-0.646, 2.517, 16.966], [3.856, 4.502, 17.086], [1.689, 2.338, 17.08], [1.694, 6.663, 18.235], [-0.469, 4.498, 18.243], [-0.651, 6.843, 18.359], [-2.811, 4.682, 18.358], [0.172, 8.184, 19.25], [-1.993, 6.024, 19.26], [2.148, 4.038, 19.378], [-0.006, 1.883, 19.372], [-0.012, 6.213, 20.533], [-2.182, 4.043, 20.534], [2.337, 6.018, 20.612], [0.17, 3.861, 20.642], [1.504, 4.69, 21.54], [-0.658, 2.526, 21.538], [3.842, 4.511, 21.638], [1.677, 2.354, 21.68]]}}], "notes_on_the_results": {"notes": ["in cells 1 and 2 the two interfaces together are rich in the semiconductor's anions, as the search could choose among a face's endings and add atoms; a real contact with fewer to draw on could have another barrier", "the search could add or remove atoms at the chemical potentials given, as if from a reservoir, and the interface energy includes what that gained; had the two crystals been their only source, with pure elements left over, the same cells would give 2.59 J/m², or less if those elements reacted in turn", "the calculated gap is 0.2 to 0.4 eV narrower than the measured one"]}, "run_times": ["structure search with the learned potential PET-MAD, 2 runs (77 to 124 atoms): 524 to 527 s each on 16 vCPUs (AMD EPYC, Intel Xeon).", "r²SCAN relaxation in our DFT code, 2 runs (77 to 124 atoms): 77 to 93 s each on 16 vCPUs (AMD EPYC).", "r²SCAN single point in our DFT code (124 atoms): 1,246 s on 16 vCPUs (Intel Xeon).", "r²SCAN single point in our DFT code (77 atoms): 54 s on 16 vCPUs (Intel Xeon)."]}